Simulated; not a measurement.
{"formula": "Ag3ZrF8", "space_group": "Pm-3m", "property": "magnetic ground state among collinear orders", "method": {"name": "r²SCAN", "program": "dft", "known_error": "On oxides and halides that come out as metals without a U in our tests, it told rightly whether a magnet has a net moment or is an antiferromagnet in 25 of 44, and gave moments to 32 of 38 that have no magnetic order. Its competing phases and elements may have used any of our builds. Put on one zero, their energies agreed within 0.13 meV per atom in nine of ten, but about one magnetic run in fifty ended in another state."}, "notes": ["The moments are spins alone, and a site's is that within a sphere whose radius is about 0.4 of its atom's shortest bond.", "Without a U, r²SCAN can turn an insulating oxide or halide with moments into a metal.", "r²SCAN can give a metal moments that are too large, or that the real one lacks, and can choose the wrong order."], "caution": "Some of these results are doubtful; see the notes after them.", "values": {"magnetic_order": "ferromagnetic", "kind_of_order_is_decided_in_this_method": true, "net_moment_μB_per_formula_unit": 1.0, "magnetisation_T": 0.072, "site_moments_μB": {"Ag": 0.25, "F": 0.03}, "spin_polarisation_at_fermi_level_percent": -100, "whole_band_gap_of_the_insulating_spin_eV": 3.51, "list_of_orders": [{"order": "parallel spins", "energy_meV_per_magnetic_atom": 0}, {"order": "spins opposed in 2/3 of the Ag–Ag pairs at 3.85 Å and none at 5.45 Å", "energy_meV_per_magnetic_atom": 8.7}, {"order": "spins opposed in 1/3 of the Ag–Ag pairs at 3.85 Å and 1/3 at 5.45 Å", "energy_meV_per_magnetic_atom": 9.0}, {"order": "spins opposed in 2/3 of the Ag–Ag pairs at 3.85 Å and 1/3 at 5.45 Å", "energy_meV_per_magnetic_atom": 11.8}]}, "structure": {"cell": {"a": 5.447}, "sites": [["Ag", "3c", 0, 0.5, 0.5], ["Zr", "1a", 0, 0, 0], ["F", "8g", 0.2268, 0.2268, 0.2268]], "relaxed_in": "r²SCAN", "starting_structure": "a calculated one from the Alexandria database"}, "ground_state": {"method": "r²SCAN", "program": "dft", "energy_above_hull_meV_per_atom": 58}, "notes_on_the_results": {"notes": ["By their coarse meshes of k-points, the list's energies can be several meV off.", "The polarisation is averaged over about 0.1 eV, and is negative since it favours the minority spin.", "This is the lowest state found from 15 collinear starts. The list's distances and energies, per Ag, are from rougher runs with fewer k-points, on the structure relaxed from parallel spins. With the two compared states relaxed and with the full k-points, the best other state lies 8.1 meV per Ag higher. The list leaves out further states, from +18.8 up.", "The Ag ions lie on a symmetry axis and, by a rough count from the net moment, may have their d level partly filled. Uniform strains that split it led to no clearly lower state, but no run started from a Jahn–Teller distortion that alternates from ion to ion. So r²SCAN could have missed a gap that needs such a distortion, or an order of the orbitals or charges.", "The ground state's Fermi level lies about 0.1 eV below a gap of about 3.2 eV, with 1 hole between them for every 12 atoms. It is a half-metal, with its gap in the majority spin."]}}